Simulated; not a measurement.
{"film": "amorphous In–Ga oxide (In:Ga = 2:1)", "defect": "one N in place of an O", "series": "N atoms in place of O in amorphous In–Ga oxide (In:Ga = 2:1), from site to site", "method": "Plane-wave PAW DFT in our DFT code, at the one k-point (¼, ¼, ¼) and at the film's own fixed lattice. r²SCAN found the structures, with the middle of a smooth cutoff at 330 eV in the searches and then at 540 eV. HSE06, DD-PBE0 and HISS are single points at those structures, at 510 eV. DD-PBE0 has 1/ε∞ = 0.259 of exact exchange, by the film's calculated ε∞, and HISS is a double range-separated hybrid. An even number of electrons was relaxed without spin, and then tested for a lower magnetic state in r²SCAN, but not in the hybrids. \"HSE06, relaxed\" is no single point, but has each structure converged again in HSE06. At each charge DFT relaxed starting structures about the site. Where a first round of those gave a form of the wanted sort, with an even number of electrons, a learned potential proposed more. The lowest form of that sort was taken, which needn't be the lowest in the cell. Where hops were searched, it then settled, step by step, into any lower minimum that it reaches with its charge kept, either over less than 0.2 eV or, if that minimum is no hop away, by a way no higher than its lowest hop. The film wasn't annealed about it. At −1 it's the ion N³⁻ at the chosen O's site, or within 2.5 Å of it. At 0 that N has one hole, and at +1 it's bonded to a neighbouring O, wherever the two then lie. A lone N with two holes, or one that is bonded to several O, wasn't searched. A single hole counts as trapped if two atoms have at least 0.45 of its spin in r²SCAN, by Hirshfeld's moments. r²SCAN tends to spread a hole, and to distort the film too little about it. It may find none where a hybrid would, and the hybrids' single points may bind one too weakly. That, or a missed form, would make the correlation energy U too low. A formation energy has the Fermi level at the same method's conduction edge, counts N from ½N₂ and O from ½O₂ at rest, and has Kumagai and Oba's correction for a charge's images. A level (q/q′) is the Fermi level at which those charges' lowest forms tie. Unless they say otherwise, levels are counted from the same method's conduction edge in the perfect cell, with its atoms at rest, so a positive one is in the band. The valence edge is that cell's highest filled level, and a level under it means that the holes would rather be in the band. Two charges' forms may lie at different places, and what is calculated from both then includes the energy of that move. The edges are from a 2×2×2 mesh through Γ. Electrons that spread over more than a quarter of the atoms are the band's, and give no value. Atoms' charges and spins, lengths and harmonic wavenumbers are r²SCAN's, the last with all but the defect's own atoms held. A free energy adds the ideal gases, those atoms' modes and an O₂'s spin states, less the chosen O's three modes for each O of the film that those atoms include or replace, and no other change in the film's vibrations or edges. To see whether the glass itself had relaxed, each of r²SCAN's forms was undone and relaxed, which can miss a gain. A form one hop away wasn't, and may include one. It's the end of a hop that was recorded, and others may end lower. In, Ga and Zn count as bonded to O, F or N within 2.65, 2.35 and 2.5 Å, and to Cl within 0.35 more. Two anions are bonded within 2.1 Å, or 2.3 with Cl. A metal's count of O leaves out an added O₂. Its bond to O is broken or made if it passes that length by 0.15 Å on both sides. Coordinates are in Å from the middle of the defect's anions, or from the O that has most of a lone hole, as are a form's distances to the chosen site and to other forms. The film's change leaves out any atom that is added or taken out, with its bonds.", "film's_making": "The film is modelled by 8 cubic, periodic and stoichiometric cells of 180 atoms, with no surface and no hydrogen of their own. A learned potential cooled each from a melt, at 10 K/ps from 1,900 to 700 K, at no pressure. r²SCAN relaxed the cells to zero pressure, though a cube keeps a shear stress of about 1 GPa, and aged them: it put a vacancy (neutral, and +2) or a proton at each O, or a hydride beside each metal atom, relaxed, undid that and relaxed again, and kept any form that was over 0.04 eV lower with no O–O or metal–metal bond. A wider search can still find lower ones. A sputtered or ALD film isn't made so, and its structure may differ.", "known_errors": "At 30 sites of ten such defects in three compositions, r²SCAN's search was repeated with up to twice the starts and other random shakes. Of their 55 forms, 51 kept their energy within 0.05 eV. The other four differed by 0.3 to 0.5 eV (20 to 35% of r²SCAN's mean gap), two each way, so a search can miss a lower form. In cells four times as large, relaxed again in r²SCAN at the lower cutoff and with no new search, 55 formation energies moved by 0.13 eV, and 39 levels by 0.12 (root mean squares; both about 9% of that gap). Those of charged added O, of two holes and of two trapped electrons moved by up to 0.5. At the same structures, 16 r²SCAN levels differed in VASP by 0.04 eV, and 47 formation energies by 0.08 (root mean squares; 3 and 6% of that gap). From each method's conduction edge, 27 two-electron levels of added O, and of N, F or Cl in an O's place, lay on average 0.60 eV higher in r²SCAN than in the RPA with G₀W₀'s edge, and 0.42 higher in HSE06 (20 and 14% of G₀W₀'s gap). DD-PBE0's and HISS's differed from the RPA's by 2 and 4% of it (root mean squares).", "lab_check": "No energy or level of this defect in an amorphous film was compared with a measurement, so those and their trends with composition are unchecked. In crystals, the enthalpies of making Zn₃N₂, GaN and InN from their metals' oxides and N₂, with O₂ given off, were compared with measured ones, at 298 K and with r²SCAN's harmonic modes. HSE06's were 8% too low (0.39 eV for each N; a root mean square), which misses our bar of 0.2 eV, DD-PBE0's 8%, r²SCAN's 6% and HISS's 3%. HSE06's changes between metals were off by 22% of the measured changes, within our bar of 50%. In crystalline ZnO, the (0/−1) level's depth under the conduction edge was compared with a measured optical threshold. HSE06's was 45% too shallow (0.95 eV), which misses our bar of 0.3 eV, r²SCAN's 72%, DD-PBE0's 30% and HISS's 27%, though a threshold can overstate a level's depth. There HSE06 puts most of the neutral form's hole on N, as is observed. The level's change between oxides is unchecked. HSE06's gap of amorphous InGaZnO₄ is 21% under measured ones, and DD-PBE0's and HISS's are 8 to 9% over.", "cell": {"atoms": "In48 Ga24 O108", "side_Å": 13.25, "film's_density_g/cm³": 6.44}, "site": "cell 1, site 125 (InGa2), an O that was chosen at random, apart from its cell's others", "that_O_in_the_perfect_film": {"its_metals_(and_how_many_O_each_has)": "Ga at 1.87 Å (4 O), Ga at 1.92 Å (5 O), In at 2.24 Å (6 O)", "Bader_charge_e": -1.3, "electron's_potential_energy_over_the_mean_at_O_eV": 0.44, "atoms_within_3.5_Å_of_it_xyz": "O 0.00 0.00 0.00; Ga -1.05 -1.55 0.04; Ga 1.33 0.14 -1.38; In -1.63 1.00 -1.17; O -1.98 -0.81 1.51; O 1.81 1.86 -0.63; Ga -0.71 0.09 2.59; O 0.96 -1.69 -1.91; O -2.01 -1.16 -1.50; O 0.02 0.77 -2.68; O -1.57 2.55 0.24; O 0.78 -1.12 2.69; Ga 1.14 -2.54 1.60; O -0.35 -3.13 0.63; O 0.38 1.58 2.81; In 1.75 2.35 1.40; O 2.53 -2.23 0.44"}, "cell's_gap_eV": {"r²SCAN": 1.44, "HSE06": 2.44, "DD-PBE0": 3.22, "HISS": 3.4, "HSE06, relaxed": 2.55}, "calculated_static_permittivity_in_the_correction": 14.8, "charges": [{"charge": "+1", "starting_structures": "33", "it_is": "N bonded to an O", "bonds": ["O–N at 1.529 Å"], "its_anions": [{"atom": "O", "its_metals_(and_how_many_O_each_has)": "In at 2.23 Å (6 O), In at 2.30 Å (6 O)", "Bader_charge_e": -0.89}, {"atom": "N", "its_metals_(and_how_many_O_each_has)": "Ga at 1.89 Å (3 O), Ga at 1.93 Å (3 O), Ga at 2.29 Å (4 O)", "Bader_charge_e": -0.97}], "from_the_chosen_site_Å": 2.02, "film's_change": {"furthest_move": "O by 0.49 Å"}, "atoms_within_3.5_Å_xyz": "O 0.09 -0.43 -0.62; N -0.09 0.43 0.62; Ga 0.65 1.94 -0.24; Ga -1.89 -0.11 1.06; In 2.08 -1.42 -0.46; Ga 0.32 -0.91 2.44; In -1.24 0.23 -2.37; O 1.95 -1.11 1.61; O -1.33 -1.68 1.82; O -0.74 2.29 -1.52; O -2.79 0.43 -0.48; O 2.23 1.44 -1.16", "its_own_atoms'_wavenumbers_cm⁻¹": [768, 737, 511, 392, 285, 266], "highest_filled_Kohn–Sham_level,_where_it's_over_the_valence_edge_and_lies_at_the_defect,_from_the_conduction_edge_eV": {"r²SCAN": -0.89, "HSE06": -1.79, "DD-PBE0": -2.57, "HISS": -2.69, "HSE06, relaxed": -1.76}, "formation_energy_eV": {"r²SCAN": 4.46, "HSE06": 4.54, "DD-PBE0": 4.9, "HISS": 5.15, "HSE06, relaxed": 4.59}, "of_which_the_images'_correction_in_r²SCAN_eV": 0.1, "to_add_for_a_free_energy_eV": {"against": "1 bar of N₂ and 0.2 bar of O₂"}}, {"charge": "0", "starting_structures": "8, of which 2 shared their charge with a band, or had no bond to hold it and 3 trapped their charge on other atoms", "its_anions": [{"atom": "N", "its_metals_(and_how_many_O_each_has)": "Ga at 1.91 Å (3 O), Ga at 1.93 Å (4 O), In at 2.23 Å (5 O)", "Bader_charge_e": -1.19, "spin": 0.72}], "atoms_with_at_least_0.1_of_the_hole's_spin": [{"atom": "N", "its_metals_(and_how_many_O_each_has)": "Ga at 1.91 Å (3 O), Ga at 1.93 Å (4 O), In at 2.23 Å (5 O)", "Bader_charge_e": -1.19, "spin": 0.72, "is_the_defect's_own_atom": true}, {"atom": "O", "its_metals_(and_how_many_O_each_has)": "Ga at 1.97 Å (4 O), In at 2.13 Å (6 O), In at 2.14 Å (5 O)", "Bader_charge_e": -1.26, "spin": 0.1, "from_the_first_Å": 2.62, "is_the_defect's_own_atom": false}], "from_the_chosen_site_Å": 0.19, "film's_change": {"furthest_move": "Ga by 0.18 Å"}, "atoms_within_3.5_Å_xyz": "N 0.00 0.00 0.00; Ga -1.21 -1.46 0.24; Ga 1.37 0.33 -1.32; In -1.63 1.10 -1.06; O 0.99 -1.52 -1.89; O -2.11 -1.08 -1.34; O -2.06 -0.64 1.70; O 1.77 2.05 -0.54; O 0.04 0.92 -2.62; Ga -0.77 0.23 2.75; O 0.74 -0.97 2.79; Ga 1.08 -2.38 1.66; O -1.62 2.69 0.35; O -0.44 -3.03 0.79; O 2.50 -2.12 0.54; O 0.33 1.72 2.85; In 1.74 2.53 1.50", "formation_energy_eV": {"r²SCAN": 4.83, "HSE06": 4.89, "DD-PBE0": 4.89, "HISS": 4.96, "HSE06, relaxed": 4.88}}, {"charge": "−1", "starting_structures": "43", "it_is": "a nitride ion", "its_anions": [{"atom": "N", "its_metals_(and_how_many_O_each_has)": "Ga at 1.89 Å (3 O), Ga at 1.92 Å (3 O), Ga at 1.95 Å (3 O), In at 2.24 Å (5 O)", "Bader_charge_e": -1.61}], "from_the_chosen_site_Å": 0.17, "film's_change": {"furthest_move": "O by 1.29 Å", "move_over_0.5_Å": "5 O, 1 In and 3 Ga", "bonds_broken": "2 In–O and 3 Ga–O", "bonds_made": "4 In–O and 1 Ga–O"}, "atoms_within_3.5_Å_xyz": "N 0.00 0.00 0.00; Ga 1.32 0.57 -1.24; Ga -0.75 -1.69 -0.51; Ga -0.28 0.26 1.91; In -1.69 1.06 -1.01; O 0.10 0.81 -2.67; O -2.48 -1.06 -0.84; O -1.84 -0.70 2.07; O 1.73 2.23 -0.55; O -0.27 -2.99 0.68; O -0.03 -2.25 -2.11; O 0.83 -1.04 2.81; Ga 1.21 -2.42 1.63; O 0.42 1.77 2.63; O 2.50 -2.03 0.37; O -1.62 2.79 0.23", "its_own_atoms'_wavenumbers_cm⁻¹": [726, 637, 437], "formation_energy_eV": {"r²SCAN": 4.28, "HSE06": 4.04, "DD-PBE0": 3.71, "HISS": 3.72, "HSE06, relaxed": 3.95}, "of_which_the_images'_correction_in_r²SCAN_eV": 0.05, "to_add_for_a_free_energy_eV": {"against": "1 bar of N₂ and 0.2 bar of O₂"}}], "between_the_charges'_forms_in_r²SCAN_Å": {"+1 and 0": 1.8, "+1 and −1": 1.9, "0 and −1": 0.1}, "levels_from_the_conduction_edge_eV": {"(+1/−1)": {"r²SCAN": -0.09, "HSE06": -0.25, "DD-PBE0": -0.59, "HISS": -0.72, "HSE06, relaxed": -0.32}, "(+1/0)": {"r²SCAN": 0.36, "HSE06": 0.35, "DD-PBE0": 0.0, "HISS": -0.2, "HSE06, relaxed": 0.29}, "(0/−1)": {"r²SCAN": -0.55, "HSE06": -0.85, "DD-PBE0": -1.18, "HISS": -1.24, "HSE06, relaxed": -0.94}}, "those_levels_over_the_valence_edge_eV": {"(+1/−1)": {"r²SCAN": 1.35, "HSE06": 2.19, "DD-PBE0": 2.62, "HISS": 2.68, "HSE06, relaxed": 2.23}, "(+1/0)": {"r²SCAN": 1.8, "HSE06": 2.78, "DD-PBE0": 3.21, "HISS": 3.2, "HSE06, relaxed": 2.84}, "(0/−1)": {"r²SCAN": 0.89, "HSE06": 1.59, "DD-PBE0": 2.03, "HISS": 2.16, "HSE06, relaxed": 1.61}}, "correlation_energy_U,_the_second_electron's_level_less_the_first's_eV": {"r²SCAN": -0.91, "HSE06": -1.19, "DD-PBE0": -1.18, "HISS": -1.04, "HSE06, relaxed": -1.23}, "stablest_of_these_charges_at_the_conduction_edge,_before_any_hop": {"r²SCAN": "−1", "HSE06": "−1", "DD-PBE0": "−1", "HISS": "−1", "HSE06, relaxed": "−1"}, "those_methods_agree_on_it": true, "note_on_the_runs": "A run of rough relaxations has up to four, with the time of all and the steps of the longest.", "run_times": ["rough r²SCAN relaxations of a search, in our DFT code, 39 runs (180 atoms): 131 to 1,567 s each on 4 vCPUs (AMD EPYC, Intel Xeon).", "relaxations with a learned potential, and not DFT, 2 runs (180 atoms): 8 to 10 s each on one shared H100.", "r²SCAN relaxation and single point, in our DFT code, 3 runs (180 atoms): 206 to 666 s each on 8 vCPUs (AMD EPYC, Intel Xeon).", "single points in HSE06, DD-PBE0, HISS, with the search for lower states, in our DFT code, 3 runs (180 atoms): 41 to 104 s each on one H100.", "HSE06 relaxation and single point, in our DFT code, 3 runs (180 atoms): 27 to 51 s each on one H100.", "r²SCAN force constants by finite differences, in our DFT code, 3 runs (180 atoms): 189 to 661 s each on 8 vCPUs (AMD EPYC).", "the molecule N₂ in each method, with its modes, in our DFT code (2 atoms): 376 s on 8 vCPUs (Intel Xeon).", "the molecule O₂ in each method, in our DFT code (2 atoms): 82 s on one H200.", "rough r²SCAN relaxations of a search, in our DFT code (180 atoms): 18 s on one H200.", "r²SCAN relaxation and single point, in our DFT code (180 atoms): 16 s on one H200.", "single points in HSE06, DD-PBE0, HISS, with the search for lower states, in our DFT code (180 atoms): 48 s on one H200.", "HSE06 relaxation and single point, in our DFT code (180 atoms): 24 s on one H200.", "single points in r²SCAN, HSE06, DD-PBE0, HISS, with the search for lower states, in our DFT code (180 atoms): 141 s on one H200.", "single points in HSE06, with the search for lower states, in our DFT code (180 atoms): 38 s on one H200."]}